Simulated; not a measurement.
{"formula": "BaVAsO6", "space_group": "P312", "property": "electronic permittivity and Born charges", "method": {"name": "HSE06 perturbation theory, with the ions held, on the structure from r²SCAN", "program": "dft", "known_error": "In our tests of HSE06 on 19 crystals without moments, the electronic permittivity was typically 2% from the measured one, and at worst 35% too low."}, "notes": ["The indices and the reflectance, at normal incidence, hold well below the gap and above the vibrations, and the polarisability is by Clausius and Mossotti's relation. A single permittivity is a mean over directions, and the single index and the reflectance follow from the mean electronic permittivity. The principal indices are listed lowest first, and the birefringence is their spread.", "Tensors have x along a and y in the plane of a and b, and a Born tensor is that of the atom at its site's listed position, with a row for each direction of the field.", "The remaining notes are on the crystal's structure and ground state.", "The gap in r²SCAN is typically 20 to 30% too narrow, by our tests."], "caution": "Some of these results are doubtful; see the notes after them.", "structure": {"cell": {"a": 4.983, "c": 5.75}, "sites": [["Ba", "1a", 0, 0, 0], ["V", "1d", "1/3", "2/3", 0.5], ["As", "1f", "2/3", "1/3", 0.5], ["O", "6l", 0.3991, 0.0058, 0.6829]], "relaxed_in": "r²SCAN", "starting_structure": "a calculated one from the Alexandria database"}, "values": {"electronic_permittivity": 4.06, "refractive_index": 2.02, "principal_refractive_indices": [1.803, 2.114, 2.114], "birefringence": 0.311, "reflectance_below_the_gap": 0.113, "electronic_polarisability_Å3_per_formula_unit": 14.9, "electronic_permittivity_tensor": [[4.47, 0, 0], [0, 4.47, 0], [0, 0, 3.25]], "born_charges_e": [{"site": "Ba", "mean": 2.95, "tensor": [[2.49, 0, 0], [0, 2.49, 0], [0, 0, 3.88]]}, {"site": "V", "mean": 5.41, "tensor": [[6.3, 0, 0], [0, 6.3, 0], [0, 0, 3.63]]}, {"site": "As", "mean": 4.7, "tensor": [[6.16, 0, 0], [0, 6.16, 0], [0, 0, 1.76]]}, {"site": "O", "mean": -2.18, "tensor": [[-1.58, 0.44, 0.44], [0.33, -3.4, -0.54], [0.52, -0.37, -1.54]]}]}, "ground_state": {"method": "r²SCAN", "program": "dft", "energy_above_hull_meV_per_atom": 83, "magnetic_order": "none"}, "notes_on_the_results": {"notes": ["The structure's stability wasn't tested in HSE06. In r²SCAN a vibration at Γ is imaginary, at 77i cm⁻¹.", "The remaining notes are on the crystal's structure and ground state.", "The crystal lies 83 meV per atom above another structure of this formula, one from the Materials Project in space group P2_1/c."]}, "run_times": {"this_property": ["HSE06 single point (9 atoms, 48 k-points): 11 s on 16 vCPUs (Intel Xeon).", "HSE06 DFPT permittivity and Born charges with their ground state (9 atoms, 48 k-points, further k-points of its own for the field's response): 30 s on 16 vCPUs (Intel Xeon).", "Together these used 11 vCPU-minutes."]}}